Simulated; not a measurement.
{"material": "amorphous SiO₂/largely crystalline HfO₂ with an oxide layer of 50% B and 50% La", "family": "dipole layers between amorphous silica and largely crystalline hafnia", "design": {"dopant": "B", "codopant": "La", "share": 50}, "added_cations_1e14_per_cm2": {"B": 3.63, "La": 3.63}, "method": "Learned potentials made this structure. NEP89 quenched the two films, and PET-MAD relaxed them, and then, with every mass set to 25 u, melted the middle of the stack at 5000 K, held it at 3200 K for 4.5 ps, cooled it to 1400 K in 9 ps and then to 100 K, and relaxed it. r²SCAN at 500 eV (PAW, Γ point, dipole correction) then relaxed it for up to 12 steps, towards 0.12 eV/Å. Atoms tagged 0 stayed where the potentials put them, and those tagged 2 moved as one body. The undoped stacks' and crystalline oxides' values were calculated beforehand in the DFT code, with the same PAW files. A threshold shift is the vacuum step of a blank, which is the same stack with a layer of HfO₂, less this stack's.", "check_against_measurements": "This method missed its check: for six elements, differences between mean shifts were 0.32 V off, where 0.25 was allowed and predicting no change gives 0.44. That supports a large change's direction, and not its size. The other quantities are unchecked.", "limits": "There is no silicon channel, gate metal or fixed charge, and the layer was put at the interface by hand. The potentials have no explicit long-range electrostatics. PET-MAD's energies favour large dipoles more than r²SCAN's do, so it probably exaggerates differences between layers. The slab's free faces can set its gap. The melt's height is fixed by an assumed volume for each oxide, which the added thickness mostly repeats.", "note": "This is one small glass. Its step scatters from glass to glass by 0.6 to 1.2 V, depending on the layer, so only the mean of many is a prediction. A state's shares are as the DFT code divides it among the atoms, and another division would give other shares.", "zero_of_the_shifts": "The blank only adds HfO₂ to HfO₂, which should shift nothing, yet its vacuum step lies 0.26 ± 0.05 V from that of the stack with no layer, for an unknown cause. So the zero of these shifts is unsure by about that much, and those from the blank were mostly more negative than the measured ones.", "threshold_shift_of_all_cells_V": {"mean": -0.439, "standard_error": 0.071, "cells": 127, "mean_from_the_stack_with_no_layer": -0.179}, "r2SCAN": {"vacuum_step_hafnia_less_silica_eV": -0.613, "slab_gap_eV": 4.535, "highest_filled_state_shares": {"O": 0.95, "Si": 0.0, "Hf": 0.05, "B": 0.0, "La": 0.0}, "lowest_empty_state_shares": {"O": 0.39, "Si": 0.0, "Hf": 0.6, "B": 0.0, "La": 0.02}, "threshold_shift_V": -0.81, "largest_force_left_eV_per_angstrom": 0.047, "dopants": {"B": {"effective_coordination_number": 2.96, "oxygen_bond_angstrom": 1.372, "share_of_its_oxygens_on_Si": 0.2, "share_of_its_oxygens_on_Hf": 0.3}, "La": {"effective_coordination_number": 5.53, "oxygen_bond_angstrom": 2.465, "share_of_its_oxygens_on_Si": 0.33, "share_of_its_oxygens_on_Hf": 0.48}}, "Si_O_Si_bridges": 43, "oxygens_on_one_Si": 9, "O_O_bonds": 0}, "structure_from_the_learned_potentials": {"cell_angstrom": [10.5, 10.5, 29.0], "elements": "O O Si O O O O O O Si Si O Si Si Si O O O Si O O O Si O O O Si Si O O Si O O O Si O Si O O Si O O O O O Si O Si O Si Si O O Si Si Si O O O O O Si O O O O Si Si O O O O Hf Hf O Hf O O Hf O Hf O O Hf Hf O Hf O Hf O O O O O O Hf O O O O O Hf O Hf O O Hf Hf O O Hf O O O O O O O O O Hf O O O O Hf O O Hf Hf Hf O O Hf O Hf Hf O O O O O Hf O O O B La O O La La O O O O O B O O B B O La", "tags": "10000100011111010100010000011110100100011101110110011100100100010010101011121212111122212122221111112211112121212221212212112212111122222222112211111111111111111111", "positions_angstrom": [[5.487, 4.364, 10.194], [2.27, 1.735, 8.398], [4.449, 5.534, 6.201], [8.019, 7.15, 5.208], [8.524, 3.012, 6.433], [10.256, 7.056, 10.437], [5.318, 6.712, 5.46], [0.569, 9.319, 8.648], [6.514, 10.289, 7.698], [3.119, 0.832, 9.484], [1.889, 6.133, 14.649], [5.891, 8.597, 9.843], [8.585, 1.23, 11.838], [3.136, 1.023, 12.418], [6.81, 8.898, 8.516], [9.028, 10.245, 11.643], [5.598, 1.404, 5.835], [8.328, 9.036, 9.139], [6.651, 0.181, 6.1], [6.735, 7.722, 7.406], [9.37, 0.597, 7.852], [4.354, 2.386, 12.265], [8.494, 4.187, 7.545], [1.124, 5.967, 8.324], [9.398, 8.479, 6.899], [2.342, 7.92, 7.177], [1.857, 1.486, 6.81], [9.537, 3.681, 10.207], [4.691, 1.187, 9.908], [2.095, 6.764, 13.162], [6.704, 4.872, 11.183], [7.057, 4.287, 8.246], [3.696, 4.92, 12.319], [2.818, 5.676, 6.107], [5.484, 4.293, 8.59], [3.215, 6.31, 15.543], [4.62, 2.615, 6.333], [8.17, 0.663, 5.664], [8.886, 5.684, 7.129], [5.812, 7.867, 11.324], [10.449, 8.813, 14.19], [4.299, 7.452, 11.767], [1.88, 10.378, 6.579], [4.523, 0.072, 12.267], [9.436, 2.221, 10.872], [0.831, 6.001, 9.938], [4.791, 5.529, 7.796], [4.686, 3.898, 13.059], [6.53, 8.657, 12.517], [1.972, 9.331, 7.812], [1.638, 6.504, 6.857], [8.196, 4.443, 10.78], [2.318, 0.903, 13.719], [3.099, 6.367, 11.937], [9.27, 1.555, 6.529], [6.573, 7.714, 5.786], [2.313, 6.292, 10.558], [0.367, 1.914, 6.252], [4.869, 4.063, 5.601], [6.218, 4.24, 12.606], [4.868, 2.918, 7.935], [9.285, 6.987, 6.247], [3.149, 9.836, 8.804], [1.622, 4.544, 14.825], [9.59, 3.572, 8.573], [6.321, 9.27, 5.314], [5.357, 1.217, 11.387], [9.541, 9.507, 8.155], [2.399, 0.981, 10.966], [3.066, 2.214, 6.013], [0.378, 4.518, 10.532], [0.346, 6.641, 5.855], [6.342, 1.978, 18.618], [8.356, 5.101, 19.477], [10.258, 0.664, 20.116], [3.154, 0.742, 22.255], [6.568, 0.541, 20.194], [8.404, 9.833, 21.776], [5.081, 9.638, 19.675], [6.652, 7.428, 23.789], [3.085, 1.564, 18.504], [9.495, 10.05, 17.342], [10.199, 5.746, 20.138], [10.274, 1.823, 18.296], [10.153, 5.989, 22.266], [3.15, 4.615, 23.74], [8.407, 3.324, 23.362], [3.187, 9.21, 15.929], [4.905, 8.576, 23.36], [7.507, 9.113, 16.355], [1.405, 7.105, 21.974], [4.902, 1.86, 21.969], [4.904, 7.107, 21.971], [3.152, 9.866, 23.723], [9.686, 3.804, 18.479], [8.579, 10.005, 19.605], [2.981, 2.344, 16.712], [1.412, 0.352, 18.069], [5.42, 7.616, 16.132], [7.038, 8.83, 19.128], [10.152, 7.427, 23.789], [3.154, 5.988, 22.266], [4.858, 7.931, 18.605], [4.968, 4.827, 19.558], [4.89, 0.441, 18.182], [4.452, 2.873, 19.278], [6.653, 5.992, 22.263], [3.332, 4.235, 16.284], [10.158, 2.175, 23.782], [6.87, 3.707, 19.401], [8.404, 8.579, 23.361], [8.077, 6.088, 17.738], [8.409, 4.584, 21.783], [1.408, 1.859, 21.964], [1.399, 9.831, 21.776], [1.512, 2.726, 19.26], [6.656, 9.871, 23.732], [0.679, 6.909, 15.438], [4.909, 9.832, 21.777], [10.158, 4.617, 23.74], [1.242, 9.461, 19.62], [3.154, 2.172, 23.789], [8.266, 1.352, 18.503], [4.481, 5.245, 17.656], [4.899, 4.581, 21.783], [4.903, 3.324, 23.364], [6.578, 6.052, 20.103], [6.654, 4.618, 23.734], [3.491, 7.645, 17.09], [6.752, 7.592, 17.586], [1.335, 4.719, 19.482], [9.976, 8.621, 19.7], [8.402, 7.108, 21.972], [10.156, 0.74, 22.256], [6.654, 2.178, 23.785], [1.404, 8.575, 23.36], [6.654, 0.742, 22.257], [3.156, 7.425, 23.792], [10.153, 9.869, 23.731], [8.405, 1.859, 21.969], [1.644, 4.912, 17.512], [3.107, 5.537, 20.103], [1.406, 3.324, 23.362], [1.404, 4.58, 21.781], [8.811, 1.774, 13.354], [7.837, 2.452, 15.376], [10.218, 7.538, 14.573], [10.082, 4.472, 16.16], [0.068, 2.214, 16.378], [3.174, 0.093, 20.098], [1.126, 0.005, 15.57], [5.414, 9.405, 14.661], [6.917, 1.408, 11.5], [4.454, 3.818, 14.608], [6.731, 6.494, 11.177], [5.972, 1.045, 14.965], [9.254, 6.735, 14.082], [8.468, 1.467, 14.636], [8.782, 0.243, 15.174], [2.16, 8.12, 18.527], [6.512, 2.051, 15.691], [8.575, 9.976, 16.351], [5.984, 2.636, 16.786], [9.041, 8.067, 12.083]]}, "structure_after_r2SCAN": {"cell_angstrom": [10.5, 10.5, 29.0], "elements": "O O Si O O O O O O Si Si O Si Si Si O O O Si O O O Si O O O Si Si O O Si O O O Si O Si O O Si O O O O O Si O Si O Si Si O O Si Si Si O O O O O Si O O O O Si Si O O O O Hf Hf O Hf O O Hf O Hf O O Hf Hf O Hf O Hf O O O O O O Hf O O O O O Hf O Hf O O Hf Hf O O Hf O O O O O O O O O Hf O O O O Hf O O Hf Hf Hf O O Hf O Hf Hf O O O O O Hf O O O B La O O La La O O O O O B O O B B O La", "tags": "10000100011111010100010000011110100100011101110110011100100100010010101011121212111122212122221111112211112121212221212212112212111122222222112211111111111111111111", "positions_angstrom": [[5.523, 4.364, 10.186], [2.27, 1.735, 8.398], [4.449, 5.534, 6.201], [8.019, 7.15, 5.208], [8.524, 3.012, 6.433], [10.318, 7.062, 10.456], [5.318, 6.712, 5.46], [0.569, 9.319, 8.648], [6.514, 10.289, 7.698], [3.154, 0.836, 9.454], [1.94, 6.071, 14.477], [5.877, 8.612, 9.818], [8.664, 1.223, 11.726], [3.254, 1.054, 12.341], [6.81, 8.898, 8.516], [9.094, 10.226, 11.607], [5.598, 1.404, 5.835], [8.326, 9.031, 9.13], [6.651, 0.181, 6.1], [6.735, 7.722, 7.406], [9.37, 0.597, 7.852], [4.45, 2.402, 12.123], [8.494, 4.187, 7.545], [1.124, 5.967, 8.324], [9.398, 8.479, 6.899], [2.342, 7.92, 7.177], [1.857, 1.486, 6.81], [9.602, 3.679, 10.195], [4.742, 1.169, 9.809], [2.087, 6.763, 13.012], [6.771, 4.88, 11.138], [7.057, 4.287, 8.246], [3.758, 4.93, 12.236], [2.818, 5.676, 6.107], [5.484, 4.293, 8.59], [3.314, 6.213, 15.289], [4.62, 2.615, 6.333], [8.17, 0.663, 5.664], [8.886, 5.684, 7.129], [5.86, 7.86, 11.286], [10.403, 8.703, 14.143], [4.348, 7.465, 11.727], [1.88, 10.378, 6.579], [4.622, 0.085, 12.161], [9.542, 2.184, 10.764], [0.879, 6.008, 9.938], [4.791, 5.529, 7.796], [4.76, 3.898, 12.943], [6.601, 8.64, 12.465], [1.972, 9.331, 7.812], [1.638, 6.504, 6.857], [8.259, 4.426, 10.77], [2.465, 0.927, 13.653], [3.156, 6.37, 11.846], [9.27, 1.555, 6.529], [6.573, 7.714, 5.786], [2.4, 6.289, 10.453], [0.367, 1.914, 6.252], [4.869, 4.063, 5.601], [6.299, 4.272, 12.566], [4.868, 2.918, 7.935], [9.285, 6.987, 6.247], [3.149, 9.836, 8.804], [1.636, 4.492, 14.589], [9.59, 3.572, 8.573], [6.321, 9.27, 5.314], [5.449, 1.217, 11.265], [9.541, 9.507, 8.155], [2.456, 0.992, 10.93], [3.066, 2.214, 6.013], [0.437, 4.52, 10.521], [0.346, 6.641, 5.855], [6.436, 1.914, 18.376], [8.448, 5.027, 19.207], [10.356, 0.595, 19.831], [3.254, 0.654, 21.968], [6.657, 0.453, 19.912], [8.504, 9.746, 21.489], [5.182, 9.559, 19.383], [6.753, 7.341, 23.502], [3.181, 1.5, 18.262], [9.588, 10.021, 17.076], [10.287, 5.681, 19.859], [10.361, 1.776, 18.021], [10.254, 5.902, 21.979], [3.25, 4.528, 23.452], [8.508, 3.237, 23.075], [3.293, 9.138, 15.706], [5.006, 8.489, 23.073], [7.602, 9.074, 16.096], [1.506, 7.018, 21.686], [5.003, 1.772, 21.682], [5.005, 7.02, 21.684], [3.252, 9.778, 23.436], [9.763, 3.738, 18.214], [8.68, 9.938, 19.318], [3.047, 2.248, 16.472], [1.51, 0.285, 17.799], [5.522, 7.568, 15.873], [7.148, 8.769, 18.823], [10.253, 7.34, 23.502], [3.254, 5.901, 21.979], [4.982, 7.848, 18.333], [5.062, 4.754, 19.296], [4.991, 0.365, 17.891], [4.54, 2.805, 19.026], [6.753, 5.904, 21.976], [3.362, 4.155, 16.092], [10.258, 2.087, 23.495], [6.959, 3.634, 19.17], [8.504, 8.492, 23.074], [8.19, 5.99, 17.441], [8.509, 4.496, 21.496], [1.508, 1.772, 21.677], [1.5, 9.744, 21.488], [1.607, 2.668, 18.986], [6.756, 9.784, 23.445], [0.804, 6.865, 15.357], [5.01, 9.745, 21.49], [10.259, 4.53, 23.453], [1.346, 9.392, 19.347], [3.254, 2.084, 23.502], [8.352, 1.303, 18.242], [4.546, 5.198, 17.405], [5.0, 4.494, 21.496], [5.004, 3.237, 23.077], [6.677, 5.995, 19.805], [6.755, 4.531, 23.447], [3.609, 7.541, 16.839], [6.866, 7.509, 17.308], [1.422, 4.654, 19.226], [10.081, 8.563, 19.389], [8.503, 7.021, 21.684], [10.256, 0.653, 21.969], [6.754, 2.09, 23.498], [1.504, 8.488, 23.073], [6.754, 0.655, 21.97], [3.257, 7.338, 23.505], [10.254, 9.782, 23.444], [8.506, 1.772, 21.682], [1.723, 4.864, 17.268], [3.2, 5.466, 19.829], [1.507, 3.236, 23.075], [1.504, 4.492, 21.494], [8.877, 1.861, 13.201], [7.98, 2.517, 15.245], [10.269, 7.419, 14.548], [10.059, 4.448, 15.896], [0.145, 2.16, 16.113], [3.28, 0.027, 19.822], [1.223, -0.037, 15.398], [5.468, 9.489, 14.559], [7.009, 1.409, 11.335], [4.51, 3.738, 14.471], [6.785, 6.5, 11.087], [6.123, 1.161, 14.67], [9.334, 6.55, 14.104], [8.558, 1.517, 14.477], [8.817, 0.262, 14.949], [2.301, 8.067, 18.283], [6.629, 2.124, 15.471], [8.656, 9.955, 16.094], [6.067, 2.644, 16.579], [9.084, 8.047, 12.111]]}, "run_times": ["melt and quench of 2 cells with the learned potential PET-MAD, 64 runs (164 atoms): 2,577 to 6,967 s each on 4 vCPUs (AMD EPYC, Intel Xeon).", "r²SCAN relaxation, 128 runs (164 atoms): 108 to 1,309 s each on 16 vCPUs (AMD EPYC, Intel Xeon).", "HSE06 single point, 4 runs (164 atoms): 462 to 639 s each on 16 vCPUs (AMD EPYC)."]}